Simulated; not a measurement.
{"formula": "Ca3Fe2Zr2SiO12", "space_group": "I4_1/acd", "property": "refractive index and optical absorption", "method": {"name": "r²SCAN+U by independent particles, moved to HSE06's gap, without excitons, local fields, phonons or spin–orbit coupling", "program": "dft", "known_error": "We have no test on magnets, and in our tests on 54 other crystals with direct gaps over 1.2 eV, it missed the refractive index measured below the gap by 3% on average."}, "notes": ["In a magnet one shift for all transitions is crude, and those within an ion's own shell, which colour many such crystals, are missing.", "The onsets share the error of HSE06's gap. In our tests on 44 magnetic insulators of 3d metals, HSE06 missed the measured gap, mostly an edge of absorption, by 0.7 eV on average, and was usually too wide.", "The remaining notes are on the crystal's structure and ground state.", "In our tests on oxides, the gap in r²SCAN with a U missed measured ones by 0.5 eV on average, and was about as often too wide as too narrow.", "r²SCAN+U can choose the wrong magnetic order, or give one to a crystal that really has none."], "values": {"refractive_index_at_long_wavelengths": 1.92, "electronic_permittivity": 3.68, "refractive_index_at_589_nm": 1.96, "refractive_index_at_589_nm_by_polarisation": {"across c": 1.96, "along c": 1.95}, "birefringence_at_long_wavelengths": 0.007, "birefringence_at_589_nm": 0.01, "abbe_number": 31, "onset_of_direct_absorption_at_1_per_μm_eV": 4.39, "onset_above_band_gap_eV": 0.04, "onset_of_direct_absorption_at_10_per_μm_eV": 4.79, "direct_absorption_at_589_nm_per_μm": 0, "efficiency_of_an_ideal_solar_cell_0.5_μm_thick_by_direct_absorption_percent": 0.0}, "structure": {"origin_choice": 2, "cell": {"a": 12.705, "c": 12.468}, "sites": [["Ca", "8b", 0, 0.25, 0.125], ["Ca", "16e", 0.1243, 0, 0.25], ["Fe", "16e", 0.3742, 0, 0.25], ["Zr", "16c", 0, 0, 0], ["Si", "8a", 0, 0.25, 0.375], ["O", "32g", 0.028, 0.0587, 0.6529], ["O", "32g", 0.0433, 0.1572, 0.9553], ["O", "32g", 0.1519, 0.0259, 0.4474]], "relaxed_in": "r²SCAN+U (U = 2.5 eV on Fe)", "starting_structure": "a calculated one from the Materials Project"}, "ground_state": {"method": "r²SCAN+U", "program": "dft", "energy_above_hull_meV_per_atom": 0, "magnetic_order": "antiferromagnetic"}, "notes_on_the_results": {"notes": ["Every transition is moved up by 1.09 eV, which makes the least direct gap 4.36 eV, as in HSE06. That is also its band gap, to within 0.02 eV.", "The transition across r²SCAN+U's least direct gap, at Γ, is weak: its Kane energy 2|p|²/m is 0.03 eV, as a mean over polarisations (0.00 across c and 0.08 along c). The first transition at that point whose mean Kane energy is 1 eV or more lies 1.29 eV higher.", "Up to 11 eV, the mean ε₂, smoothed by 0.1 eV, has peaks of 2.5 at 5.6 eV and 4.6 at 7.8 eV."]}, "run_times": {"this_property": ["HSE06 single point with band energies (80 atoms, 4 k-points, bands at 2 k-points, spin-polarised): 2.0 min on 32 vCPUs (AMD EPYC).", "r²SCAN+U single point with independent-particle optics (80 atoms, 45 k-points, 686 bands, k·p interpolation between the k-points, spin-polarised): 13 min on 16 vCPUs (Intel Xeon).", "r²SCAN+U single point with independent-particle optics (80 atoms, 45 k-points, 1 k-point for the optics, 260 empty bands, spin-polarised): 10 min on 16 vCPUs (Intel Xeon).", "Together these used 7.2 vCPU-hours."]}}